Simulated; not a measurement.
{"formula": "Na3NbSe4", "space_group": "P-43m", "property": "band gap", "method": {"name": "HSE06, without phonons or spin–orbit coupling, but for the values that name the coupling", "program": "dft", "known_error": "In our tests on 150 semiconductors to which it gave 1 to 4 eV, HSE06 missed the measured gap by 0.3 eV on average, and was up to about 1 eV too narrow in ionic ones."}, "structure": {"cell": {"a": 7.062}, "sites": [["Na", "3c", 0, 0.5, 0.5], ["Nb", "1b", 0.5, 0.5, 0.5], ["Se", "4e", 0.3028, 0.3028, 0.3028]], "relaxed_in": "r²SCAN+rVV10", "starting_structure": "a calculated one from the Open Quantum Materials Database"}, "values": {"band_gap_eV": 3.23, "gap_type": "indirect", "valence_top_at": "M", "conduction_bottom_at": "Γ", "least_direct_gap_eV": 3.42, "least_direct_gap_at": "M", "band_gap_with_spin_orbit_eV": 3.21}, "ground_state": {"method": "r²SCAN+rVV10", "program": "dft", "energy_above_hull_meV_per_atom": 109, "band_gap_eV": 2.64, "magnetic_order": "none"}, "notes_on_the_results": {"notes": ["The gap with spin–orbit coupling is HSE06's, less the 0.02 eV that the coupling takes from the gap in r²SCAN on this structure.", "The remaining notes are on the crystal's structure and ground state.", "The crystal lies 109 meV per atom above another structure of this formula, one built by analogy with a form of Na₃NbO₄, in space group C2/m."]}, "run_times": {"this_property": ["HSE06 single point (8 atoms, 32 k-points): 10 s on 16 vCPUs (AMD EPYC).", "r²SCAN single point, 2 runs (8 atoms): 13 s (32 k-points) and 16 s (108 k-points) on 4 vCPUs (Intel Xeon).", "r²SCAN single point with band energies, 2 runs (8 atoms, 32 k-points): 11 s (bands at 6 k-points) and 12 s (bands at 19 k-points) on 4 vCPUs (Intel Xeon).", "r²SCAN+SOC single point with band energies (8 atoms, 32 k-points, with a search for the band edges over many further k-points): 45 s on 16 vCPUs (Intel Xeon).", "Together these used 18 vCPU-minutes.", "Of these, the runs added for a study of the band edges with spin–orbit coupling (methods run: r²SCAN, r²SCAN+SOC) used 15 vCPU-minutes.", "A calculation may also rest on runs that weren't added for it."]}}